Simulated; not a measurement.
{"formula": "SrBi2Ta2O9", "space_group": "Cmc2_1", "property": "a dopant's or impurity's charge states, levels and formation energy", "of": {"defect": "As on Ta's site"}, "series": ["Guests on Ta's site in SrBi2Ta2O9 (Cmc2_1)", "As on Ta's site in different crystals"], "results": {"r²SCAN": {"method": {"name": "r²SCAN supercell at one k-point, searched from several starting structures in PBEsol, corrected for its size, and set against HSE06's band edges, with the energies of the states that are stable or nearly so from a larger supercell of 252 atoms", "program": "VASP 6.6.1 for the supercells and the alignment of the band edges, and our DFT code for the host's permittivities, gap in HSE06 and competing phases, with our own scripts for the search, the relaxations and the size correction", "known_error": "As it's run here, against 16 measured levels of s and p elements on a site (12 in Si or Ge), this method was 0.09 eV off on average, or 7% of the gap (34% at worst), where guessing mid-gap is 31% off. That passed our mark. It gave no value for 2 more. The tests of the method as it's run here weren't blind: the calculation, and our rules for which values count, were refined after results on those cases had been seen, though nothing was fitted to them. Localised holes have come out as much as 0.8 eV too deep, which for Zn in Ga₂O₃ was 108% of the measured depth. Formation energies were checked only for 8 interstitial 3d metals in Si, and were 0.43 eV (16%) from measured ones on average, and mostly too low.", "formation_energies": "They are VASP's, all raised by 0.10 eV, which is our DFT code's difference from it on single points at a charge of 0, each with its own elements. That is because VASP's PAW files here are lighter."}, "values": {"host_band_gap_in_HSE06_eV": 3.77, "stable_charges": [1, 0, -2], "further_charges_may_be_stable": true, "transition_levels": [{"charges": "+1/0", "rests_on": "the carrier's orbital in the distorted cell without it, which avoids self-interaction", "above_valence_band_eV": 0.78, "below_conduction_band_eV": 2.99, "kind": "hole localised at the defect"}, {"charges": "0/-2", "above_valence_band_eV": 3.13, "below_conduction_band_eV": 0.64}], "formation_energy_with_fermi_level_at_valence_band_top_eV": {"+1": 0.5, "0": 1.28, "-1": 4.91, "-2": 7.53}, "formation_energy_with_fermi_level_in_mid_gap_eV": 1.28, "growth_for_these_energies": {"favours_the_defect": "most", "chemical_potentials_from_elements_at_0_K_eV": {"As": -0.15, "Ta": -5.87}, "in_equilibrium_with": ["solid SrBiO(AsO₄) (structure by analogy)", "solid BiTaO₄ from the Materials Project"]}, "unpaired_electrons": {"+1": 1, "0": 0, "-2": 0}, "capture_of_a_carrier": {"charge_before": 1, "captures": "electron", "zero_phonon_line_eV": 2.99, "relaxation_energy_eV": 1.11, "mean_phonon_energy_meV": 55, "huang_rhys_factor": 20.1, "classical_barrier_to_nonradiative_capture_eV": 0.79, "emission_peak_if_radiative_eV": 1.87, "emission_width_at_300_K_eV": 0.66}}, "bader_charges": {"method": "Bader's partition of r²SCAN's density in our DFT code, on VASP's structures and spins, in units of e. They are usually much smaller than formal charges.", "by_the_cell's_charge": {"+2": {"guest": 2.87, "atom_that_it_replaces": 3.02, "nearest_neighbours": [{"element": "O", "count": 6, "mean_charge": -1.19, "in_the_perfect_crystal": -1.32}]}, "0": {"guest": 2.85, "atom_that_it_replaces": 3.02, "nearest_neighbours": [{"element": "O", "count": 6, "mean_charge": -1.29, "in_the_perfect_crystal": -1.32}]}, "−2": {"guest": 1.85, "atom_that_it_replaces": 3.02, "nearest_neighbours": [{"element": "O", "count": 4, "mean_charge": -1.28, "in_the_perfect_crystal": -1.3}]}}}, "second_code": {"method": "Our DFT code repeated the stable states in r²SCAN as single points on VASP's structures and spins, with its own PAW files and its own energies of the elements. It then searched each for a lower electronic state, with the spin free and the atoms held. The structures, the band edges, any change in a larger supercell and any hydrogen-like estimate are taken from the first calculation, so those aren't checked. For a localised carrier only the closed shell at its structure was repeated, since its energy is taken from that.", "levels_above_valence_band": {"(+1/0)": {"VASP_eV": 0.78, "dft_eV": 0.77, "difference_as_percent_of_the_gap": -0.2}, "(0/−2)": {"VASP_eV": 3.13, "dft_eV": 3.15, "difference_as_percent_of_the_gap": 0.5}}, "formation_energy_from_the_elements_in_mid_gap": {"VASP_eV": 6.89, "dft_eV": 7.0, "difference_as_percent": 1.5}, "search_by_charge": {"+2": "It found no state more than 0.05 eV lower.", "0": "It found no state more than 0.05 eV lower.", "−2": "It found no state more than 0.05 eV lower."}}}, "HSE06": {"method": {"name": "HSE06 supercell at one k-point, with the atoms relaxed from where r²SCAN left them after a search in PBEsol, and corrected for its size, with r²SCAN's changes of energy in a larger supercell of 252 atoms", "program": "Our DFT code, after the semilocal runs in VASP 6.6.1, with our own scripts for the search, the relaxations and the size correction", "known_error": "As it's run here, against 18 measured levels of s and p elements on a site (13 in Si or Ge), this method was 0.08 eV off on average, or 9% of the gap (36% at worst), and mostly too high, where guessing mid-gap is 32% off. That passed our mark. The tests of the method as it's run here weren't blind: the calculation, and our rules for which values count, were refined after results on those cases had been seen, though nothing was fitted to them. It usually binds a localised hole less deeply than the study in r²SCAN does."}, "values": {"stable_charges": null, "transition_levels": null}}, "DD-RSH-CAM": {"method": {"name": "DD-RSH-CAM supercell at one k-point, with the atoms relaxed from where r²SCAN left them after a search in PBEsol, and corrected for its size, with r²SCAN's changes of energy in a larger supercell of 252 atoms", "program": "Our DFT code, after the semilocal runs in VASP 6.6.1, with our own scripts for the search, the relaxations and the size correction", "known_error": "As it's run here, against 16 measured levels of s and p elements on a site (13 in Si or Ge), this method was 0.10 eV off on average, or 10% of the gap (42% at worst), and mostly too high, where guessing mid-gap is 31% off. That passed our mark. It gave no value for 2 more. The tests of the method as it's run here weren't blind: the calculation, and our rules for which values count, were refined after results on those cases had been seen, though nothing was fitted to them. Localised holes have come out over 1 eV too deep, which for Li in MgO is over 150% of the measured depth."}, "values": {"stable_charges": null, "transition_levels": null}}}, "agreement": "This defect has settled charges or levels only in r²SCAN, so no other functional confirms them.", "formation_energy_from_the_elements_in_mid_gap": {"about": "The guest comes from its element at 0 K, and any atom that it replaces returns to its own, so no compound limits their chemical potentials. The Fermi level is in the middle of HSE06's gap, and each method has its own lowest charge there. The elements have r²SCAN's structures and magnetic orders in each method, but for weak moments and moves worth under 0.05 eV, and any change that r²SCAN found in a larger supercell is added in each. Unless it's noted otherwise, the r²SCAN and rev-vdW-DF2 values are VASP's, shifted by our DFT code's difference from it on single points in r²SCAN. The HSE06 value comes from the same code and supercells as its levels, with no dispersion forces. The rev-vdW-DF2 value comes from single points in VASP on r²SCAN's structures and spins, at each charge within 0.5 eV of the lowest in r²SCAN. HSE06's and rev-vdW-DF2's formation energies haven't been checked against measurements.", "r²SCAN": {"program": "VASP, shifted towards our DFT code", "charge": 0, "energy_eV": 7.0}, "HSE06": {"no_value": "It isn't settled in this method."}, "rev-vdW-DF2": {"program": "VASP, shifted towards our DFT code", "charge": 0, "energy_eV": 6.6}, "agreement": {"on_the_sign": "they agree", "spread_eV": 0.4, "spread_as_percent_of_the_mean_size": 6}}, "explaining_quantities": {"about": "These are for the first supercell, and the charges that came out stable, except those whose energy is only an estimate. Each functional relaxes from the last one's structure, and stops once it's predicted to gain under 8 meV more (16 in r²SCAN, after its first step), so distances may be a few hundredths of an Å off its own minimum, or still the last one's. One k-point can split bonds that should be equal, by as much as 6% for a soft centre in a narrow gap, and so a splitting of that size doesn't show a real distortion. A guest's move off its site may be false too. Orbitals are Kohn–Sham ones at the supercell's one k-point, which misses the band edges, and count from that functional's own valence-band top with no correction for the cell's charge, so they aren't transition levels. The nearest atoms needn't all be bonded.", "host_band_edges_on_r²SCAN's_structure_with_the_mean_potentials_aligned": {"r²SCAN": {"valence_band_top_eV": 0.0, "conduction_band_bottom_eV": 2.92}, "HSE06": {"valence_band_top_eV": -0.57, "conduction_band_bottom_eV": 3.2}}, "host_static_permittivity_in_r²SCAN_principal_values": [65.8, 75.7, 85.4], "r²SCAN": {"moments_and_shares": "within VASP's atomic spheres", "nearest_atoms_of_the_replaced_atom_Å": {"O": [1.89, 1.95, 1.96, 2.01, 2.03, 2.12]}, "by_charge": {"+2": {"is_settled": false, "nearest_atoms_Å": {"O": [1.8, 1.85, 1.85, 1.87, 1.89, 1.9]}, "guest_off_its_site_Å": 0.21, "largest_move_of_a_host_atom_Å": 1.95, "the_cell's_moment_μB": 0, "highest_filled_orbital": {"eV": 0.36, "percent_on_the_guest": 0}, "lowest_empty_orbital": {"eV": 3.29, "percent_on_the_guest": 0}}, "+1": {"nearest_atoms_Å": {"O": [1.79, 1.8, 1.82, 1.85, 1.89, 1.92]}, "guest_off_its_site_Å": 0.19, "largest_move_of_a_host_atom_Å": 0.3, "percent_of_the_trapped_carrier_on_the_guest": 0}, "0": {"nearest_atoms_Å": {"O": [1.78, 1.86, 1.86, 1.88, 1.92, 1.92]}, "guest_off_its_site_Å": 0.09, "largest_move_of_a_host_atom_Å": 0.2, "the_cell's_moment_μB": 0, "highest_filled_orbital": {"eV": 0.05, "percent_on_the_guest": 0}, "lowest_empty_orbital": {"eV": 3.26, "percent_on_the_guest": 0}}, "-2": {"nearest_atoms_Å": {"O": [1.8, 1.96, 2.09, 2.14, 2.32, 2.54]}, "guest_off_its_site_Å": 0.21, "largest_move_of_a_host_atom_Å": 0.45, "the_cell's_moment_μB": 0, "highest_filled_orbital": {"eV": 1.33, "percent_on_the_guest": 26}, "lowest_empty_orbital": {"eV": 3.32, "percent_on_the_guest": 0}}}}}, "structure": {"host": {"relaxed_in": "r²SCAN", "relaxed_by": "our DFT code", "cell": {"a": 25.143, "b": 5.553, "c": 5.558}, "sites": [["Sr", "4a", 0, 0.2478, 0], ["Bi", "8b", 0.1999, 0.2819, 0.0875], ["Ta", "8b", 0.0833, 0.2521, 0.4973], ["O", "4a", 0, 0.2068, 0.4833], ["O", "8b", 0.0675, 0.4914, 0.7453], ["O", "8b", 0.0836, 0.0127, 0.2263], ["O", "8b", 0.1567, 0.317, 0.4776], ["O", "8b", 0.2503, 0.0204, 0.2961]], "starting_structure": "a measured one from the Crystallography Open Database"}, "defect_in_r²SCAN": {"supercell_vectors_Å": [[0.0, 0.0, -11.117], [0.0, 11.105, -5.558], [12.571, -2.776, 0.0]], "the_16_nearest_atoms_from_the_guest_by_charge_Å": {"+2, not settled": [["O", -1.79, -0.21, -0.07], ["O", -0.18, 1.3, 1.3], ["O", 0.12, -1.36, 1.25], ["O", -0.1, 1.33, -1.32], ["O", 1.88, 0.01, 0.16], ["O", 0.16, -1.28, -1.39], ["O", 2.57, 0.97, -0.72], ["Sr", -1.9, -2.75, -0.01], ["Sr", -1.9, 0.0, -2.76], ["Sr", -1.89, 0.01, 2.77], ["Sr", -1.88, 2.79, -0.01], ["Ta", 0.21, 2.72, -2.73], ["Ta", 0.2, -2.73, -2.72], ["Ta", 0.2, -2.74, 2.73], ["Ta", 0.15, 2.76, 2.75], ["Bi", 2.92, -0.16, -2.67]], "+1": [["O", 1.74, 0.38, -0.17], ["O", -1.78, -0.23, -0.08], ["O", 0.23, -1.33, 1.22], ["O", -0.25, 1.29, 1.31], ["O", -0.1, 1.34, -1.33], ["O", 0.14, -1.31, -1.4], ["Sr", -1.91, -2.76, -0.02], ["Sr", -1.92, 0.0, 2.76], ["Sr", -1.9, 0.0, -2.79], ["Sr", -1.91, 2.8, -0.02], ["Ta", 0.17, 2.74, 2.71], ["Ta", 0.18, -2.74, 2.72], ["Ta", 0.19, -2.72, -2.75], ["Ta", 0.21, 2.79, -2.8], ["Bi", 3.12, 0.18, -2.44], ["O", -3.62, 1.34, 1.34]], "0": [["O", 1.76, 0.27, -0.07], ["O", -1.84, -0.25, -0.05], ["O", -0.29, 1.28, 1.32], ["O", 0.09, -1.39, 1.26], ["O", -0.28, 1.35, -1.34], ["O", 0.09, -1.31, -1.41], ["Sr", -2.0, -0.04, -2.74], ["Sr", -1.99, -0.04, 2.76], ["Sr", -1.99, 2.76, 0.02], ["Sr", -1.99, -2.77, 0.01], ["Bi", 2.9, 0.14, -2.22], ["Ta", 0.08, 2.71, -2.73], ["Ta", 0.08, 2.71, 2.75], ["Ta", 0.09, -2.76, -2.72], ["Ta", 0.09, -2.76, 2.73], ["Bi", 2.95, 2.58, 0.53]], "-2": [["O", 1.76, 0.39, -0.05], ["O", -0.56, 1.41, -1.25], ["O", 0.04, -1.28, -1.65], ["O", -0.61, 1.34, 1.56], ["O", 0.06, -1.96, 1.25], ["O", -2.5, -0.44, -0.04], ["Sr", -2.24, -0.07, -2.55], ["Sr", -2.25, 2.64, 0.17], ["Bi", 2.74, 0.09, -2.17], ["Sr", -2.18, -2.85, 0.18], ["Sr", -2.21, -0.07, 2.88], ["Ta", -0.14, 2.67, -2.67], ["Bi", 2.78, 2.51, 0.56], ["Ta", -0.14, -2.85, -2.67], ["Ta", -0.13, 2.66, 2.87], ["O", 1.71, 2.32, -2.76]]}}}, "notes": {"on all the methods": ["Charges from +2 to −2 were calculated, in a supercell of 112 atoms whose images lie 11.1 Å apart. There, at one mean-value k-point, away from Γ, VASP relaxed 92 defect structures with PBEsol, and then, with r²SCAN, the best at each charge that the defect held. A relaxation stops, often at its first step in the second functional, once it is predicted to gain under 4 meV more in the first or 8 meV in the second (16 after its first step), and that gain is counted. One that runs out of steps may have up to 50 meV left. The size correction (after Kumagai and Oba) uses a static permittivity of 66 to 85 by axis. Of the structures in PBEsol, 32 began from random distortions, at charges of +2, +1, 0 and −2, and five of these came to no usable end. Where PBEsol left other forms near the best there, the lowest few were relaxed in r²SCAN too. Last, nine in PBEsol began from the best structure of a nearby charge. That stage found no clearly lower state that is counted. Since the first supercell's size can decide between close structures, two more of them, at a charge of +2, were relaxed in r²SCAN in a larger one too. For the charge +2 such a structure lies 0.19 eV (5% of HSE06's gap) below the earlier choice there, and 0.05 eV below it in the first supercell. It takes that one's place in both cells. A structure that was replaced didn't go on to the hybrids, in which it could be the lower.", "An electron that might trap itself beside it wasn't sought.", "Every value leaves out spin–orbit coupling, which in r²SCAN narrows the host's gap by 0.02 eV (1%).", "The host was relaxed with its symmetry kept. On a coarser k-mesh that both codes took, VASP's gap with the supercell's PAW files differs from our DFT code's in HSE06 by −0.061 eV (−1.6%), and in DD-RSH-CAM by −0.062 eV (−1.4%). The conduction-band bottom is set by our DFT code's gap, so depths below it from VASP's cells would change by as much against VASP's own.", "DD-RSH-CAM's share of exact exchange comes from the electronic permittivity in r²SCAN, and wasn't made self-consistent. Fitted to the screening in the random-phase approximation on r²SCAN's bands, its inverse range is 1.40 Å⁻¹.", "The search can still miss a lower structure. In 91 settled defects of a random sample, twelve further random starting structures at each charge that they held lowered the least energy at some Fermi level by over 0.1 eV in 11, in r²SCAN's first supercell. The median of those falls was 0.4 eV (17% of the gap), and the largest 1.9 eV. Counting unstable charges too, 27 of 424 states fell by over 0.1 eV. This record's values include no such further random structures.", "To scale any error here, 0.1 eV is 2.7% of this crystal's gap in HSE06. The tests and other runs of ours that the methods' notes cite mostly used earlier builds of the programs."], "on r²SCAN": ["Aligned by the mean electrostatic potential, HSE06's valence-band top lies 0.57 eV below r²SCAN's, and its conduction-band bottom 0.28 eV above r²SCAN's, whose gap is 2.92 eV with the supercell's settings. Unless it is said below, a deep level stays put while those edges move, so its depth changes by that edge's shift.", "With r²SCAN, VASP also relaxed the states that are stable or nearly so in a larger supercell, of 252 atoms whose images lie 15.1 Å apart, and corrected them likewise. That changed their energies by −0.07 eV at +2, −0.01 eV at +1, 0.00 eV at +1 with the hole trapped, +0.01 eV at +1 with the hole trapped in another way, −0.01 eV at 0, −0.02 eV at −1 and +0.03 eV at −2. The results include those changes, while the structures and the relaxation that follows a capture are the first cell's. Any other charge takes the change of the nearest one that was repeated without a trapped carrier, or of that one's earlier structure where the larger cell chose another. Counting from the valence-band top, and with the structures that the larger cell chose, the first cell alone gave (+2/+1) at 0.61 eV; (+1/0) at 0.80 eV; (0/−2) at 3.10 eV. Not all of that is settled.", "At the level (+1/0) the hole is localised on a single O (one with 1 As and 2 Bi neighbours). Its energy is taken from the orbital that it empties, in the distorted cell with that orbital filled, since r²SCAN would spread it out, and moves with the valence-band top from r²SCAN to HSE06. The level (0/−2) takes more than one electron at once (negative U), and there the charge −1 lies 0.51 eV higher.", "At a charge of 0, it has 6 O at 1.78 to 1.92 Å, where Ta had 6 O at 1.88 to 2.11 Å. At a charge of +2, it has 6 O at 1.80 to 1.90 Å, where Ta had 6 O at 1.88 to 2.11 Å, and one O atom has moved 1.9 Å towards the defect's site, and two O have formed a bond of 1.47 Å. At a charge of −2, it has 4 O at 1.80 to 2.14 Å, where Ta had 6 O at 1.88 to 2.11 Å (of which 2 O are now 2.32 to 2.54 Å away). At a charge of +1 the defect has the localised hole. 61% of its orbital is on one O, with 23% on another O nearby. The first O's bond to As, of 1.78 Å, lengthens by 0.01 Å, and its 2 bonds to Bi, of 2.44 to 2.67 Å, lengthen by between 0.11 and 0.22 Å.", "At a charge of +1 the defect can capture an electron from the conduction-band bottom, which frees 2.99 eV. The atoms then move, by 4.5 amu^½ Å in mass-weighted distance, and give 1.11 eV to phonons, so the emission peaks at 1.87 eV. Of that relaxation, 0.29 eV is the correction for the cell's size, mostly for the ions' polarisation beyond it. The motion and its forces are only those within the cell. By the forces that set off that motion, the phonons' mean energy is 55 meV, and so the Huang–Rhys factor is 20. That makes the band 0.58 eV wide at half its height in the cold, and 0.66 eV at 300 K. The two states' parabolas cross 0.79 eV up, which is the classical barrier to capture without light. Any error in HSE06's gap passes into these energies. Stiff modes rule the phonons' mean energy, so the Huang–Rhys factor is a lower bound. In our tests of an earlier version of this method in GaN, emission peaks were 0.15 to 0.9 eV too low, or 4 to 26% of its gap.", "At a charge of +2, some of the holes are in a bond between the host's own O atoms. In r²SCAN the lowest such bond that we found in the perfect crystal, calculated likewise, has its own level (+2/0) 0.75 eV above the valence-band top. The defect's state in r²SCAN lies about as low as it would with such holes in such bonds far away, so they are taken as the host's, and that method counts no charge from +2 up. By this method a hole also traps itself in the perfect crystal, by 0.61 eV, so no more than the rest of its depth binds it to the defect. Whether a charge more positive than +1 is stable isn't known, since that turns on an energy that this method can't give.", "These numbers aren't settled, and are only for information. With the Fermi level at the valence-band top, the formation energy came out at −0.19 eV at a charge of +2. Counted from the valence-band top, the runs put the level (+2/+1) at 0.68 eV.", "O₂ is taken as no richer than at 1000 K and 1 bar, and all else is at 0 K.", "In such a compound of Bi and Ta, HSE06's gap may be too wide as well as too narrow, and the levels' depths err with it. The edges' error also passes into the formation energies of charged states, and of those with a shallow or localised carrier.", "The chemical potentials rest on energies at 0 K in r²SCAN, by our DFT code, of the elements, the host and any competing phases, each relaxed within its symmetry and searched for lower magnetic states in small cells. Those phases were picked from lists of known and predicted crystals by earlier calculations and learned potentials' estimates, so one may have been missed. Unmeasured cells that seem to be only the host with a little of the guest weren't counted.", "The formation energy depends only on the difference between the two chemical potentials, and other pairs may give the same.", "The potentials depend on a compound of which our lists have no measured structure. If it isn't really so stable, the defect would usually cost less.", "Between the charges +2 and 0 this As's Bader charge changes by only 0.02 e, so the carriers that make that difference probably lie mostly on the host's atoms.", "This As has no valence electron left to give once the defect's charge is 0, so at +2 the further holes are on the host's atoms.", "Only the nearest neighbours are listed, so longer bonds may be left out."], "on HSE06": ["Our DFT code then relaxed the perfect cell and six of the defect's structures in HSE06, on the same lattice. The perfect cell's atoms moved by up to 0.07 Å, which gained 0.29 eV, and the defect's structures were given the same moves beforehand. The valence-band top and the gap of 3.76 eV are HSE06's by our DFT code for the crystal's own cell, whose atoms were relaxed likewise, but on a k-mesh and with its symmetry kept. That narrowed the gap by 0.01 eV.", "At each structure's end our DFT code searched for a lower electronic state, with the net spin free. The atoms were held in that search, so it can miss a state that is lower only once they have moved. For the states that count it found none more than 0.03 eV lower.", "With r²SCAN, VASP also relaxed the states that are stable or nearly so in a larger supercell, of 252 atoms whose images lie 15.1 Å apart, and corrected them likewise. That changed their energies by −0.07 eV at +2, 0.00 eV at +1, −0.01 eV at 0, −0.02 eV at −1 and +0.03 eV at −2. HSE06 wasn't run in that cell, and its energies at those charges are given the same changes. Any other charge takes the change of the nearest one that was repeated without a trapped carrier, or of that one's earlier structure where the larger cell chose another. Where its own hole is spread and not trapped, that state takes the change of the one without it.", "Its levels in HSE06 aren't settled, since not every run finished soundly.", "Counting from the valence-band top, the study from r²SCAN's energies, in HSE06's gap of 3.77 eV on r²SCAN's structure, has (+2/+1) at 0.68 eV; (+1/0) at 0.78 eV; (0/−2) at 3.13 eV. That study's energy at a charge of +1 isn't plain r²SCAN's, whose self-interaction tends to spread a carrier. The trapped hole's energy is taken from its orbital, as calculated in the same structure without that carrier. Not all of that study's levels are settled.", "These further numbers aren't settled. By HSE06's own states, at +2, +1, 0, −1 and −2, the metastable (+1/0) lies 0.47 eV above the valence-band top, (+2/0) lies 0.87 eV above the valence-band top and (0/−2) lies 0.63 eV below the conduction-band bottom."], "on DD-RSH-CAM": ["Our DFT code then relaxed the perfect cell and six of the defect's structures in DD-RSH-CAM, on the same lattice. The perfect cell's atoms moved by up to 0.13 Å, which gained 1.06 eV, and the defect's structures were given the same moves beforehand. The valence-band top and the gap of 4.43 eV are DD-RSH-CAM's by our DFT code for the crystal's own cell, whose atoms were relaxed likewise, but on a k-mesh and with its symmetry kept. That narrowed the gap by 0.03 eV. DD-RSH-CAM's share of exact exchange falls from 100% at short range to 19% at long range, which is the inverse of the crystal's electronic permittivity, and is half way between at 0.3 Å. Where a band edge is made of d levels whose shell isn't full, DD-RSH-CAM's gap can be far too wide: by 1 to 3 eV in the monoxides from MnO to NiO (Liu et al., 2020, J. Phys.: Condens. Matter 32, 015502). In our tests it is 0.7 eV too wide in TiO₂, whose shell is empty, and in LiCoO₂, whose cobalt has no moment, it is 6.5 eV where HSE06 gives 4.2.", "At each structure's end our DFT code searched for a lower electronic state, with the net spin free. The atoms were held in that search, so it can miss a state that is lower only once they have moved. For the states that count it found none more than 0.03 eV lower.", "With r²SCAN, VASP also relaxed the states that are stable or nearly so in a larger supercell, of 252 atoms whose images lie 15.1 Å apart, and corrected them likewise. That changed their energies by −0.07 eV at +2, 0.00 eV at +1, −0.01 eV at 0, −0.02 eV at −1 and +0.03 eV at −2. DD-RSH-CAM wasn't run in that cell, and its energies at those charges are given the same changes. Any other charge takes the change of the nearest one that was repeated without a trapped carrier, or of that one's earlier structure where the larger cell chose another. Where its own hole is spread and not trapped, that state takes the change of the one without it.", "Its levels in DD-RSH-CAM aren't settled, since not every run finished soundly.", "Counting from the valence-band top, the study from r²SCAN's energies, in HSE06's gap of 3.8 eV, has (+2/+1) at 0.68 eV; (+1/0) at 0.78 eV; (0/−2) at 3.13 eV. That puts (+2/+1) 3.08 eV, (+1/0) 2.99 eV and (0/−2) 0.64 eV below HSE06's conduction-band bottom. That study's energy at a charge of +1 isn't plain r²SCAN's, whose self-interaction tends to spread a carrier. The trapped hole's energy is taken from its orbital, as calculated in the same structure without that carrier. Not all of that study's levels are settled.", "These further numbers aren't settled. By DD-RSH-CAM's own states, at +2, 0, −1 and −2, (+2/0) lies 1.34 eV above the valence-band top, and (0/−2) lies 0.78 eV below the conduction-band bottom."]}, "run_times": ["HSE06 single point, with a search for lower states, in our DFT code (112 atoms): 852 s on 8 vCPUs (AMD EPYC).", "HSE06 relaxation, with a search for lower states, in our DFT code, 6 runs (112 atoms): 1,200 to 5,851 s each on 8 vCPUs (AMD EPYC, Intel Xeon).", "HSE06 band edges of the host in our DFT code (28 atoms): 61 s on 16 vCPUs (AMD EPYC).", "HSE06 relaxation of the host's own cell in our DFT code (28 atoms): 318 s on 8 vCPUs (AMD EPYC).", "HSE06 band edges of the host in our DFT code (28 atoms): 111 s on 8 vCPUs (AMD EPYC).", "HSE06 relaxation, with a search for lower states, in our DFT code, which ended unfinished: 21,605 s on 8 vCPUs (Intel Xeon).", "DD-RSH-CAM single point, with a search for lower states, in our DFT code (112 atoms): 1,713 s on 8 vCPUs (AMD EPYC).", "DD-RSH-CAM relaxation, with a search for lower states, in our DFT code, 5 runs (112 atoms): 2,359 to 14,716 s each on 8 vCPUs (AMD EPYC, Intel Xeon).", "DD-RSH-CAM band edges of the host in our DFT code (28 atoms): 129 s on 16 vCPUs (AMD EPYC).", "DD-RSH-CAM relaxation of the host's own cell in our DFT code (28 atoms): 524 s on 8 vCPUs (AMD EPYC).", "DD-RSH-CAM band edges of the host in our DFT code (28 atoms): 783 s on 8 vCPUs (Intel Xeon).", "DD-RSH-CAM relaxation, with a search for lower states, in our DFT code, which ended unfinished, 2 runs: 21,604 to 21,610 s each on 8 vCPUs (Intel Xeon).", "r²SCAN single point, with a search for lower states, in our DFT code, 5 runs (112 atoms): 195 to 313 s each on 8 vCPUs (AMD EPYC, Intel Xeon).", "r²SCAN single point of a reference in our DFT code, 2 runs (1 to 2 atoms): 4 to 6 s each on 8 vCPUs (AMD EPYC)."]}